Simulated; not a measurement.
{"formula": "SrCa2Mg9", "space_group": "R-3m", "property": "electric field gradients and quadrupole couplings", "method": {"name": "r²SCAN", "program": "dft", "known_error": "In our tests on 74 crystals, 83 quadrupole couplings of various elements lay typically 10% from the measured ones, and within 25% four times in five, though small ones can be far off."}, "caution": "Some of these results are doubtful; see the notes after them.", "structure": {"cell": {"a": 6.231, "c": 30.014}, "sites": [["Sr", "3a", 0, 0, 0], ["Ca", "6c", 0, 0, 0.1438], ["Mg", "3b", 0, 0, 0.5], ["Mg", "6c", 0, 0, 0.3336], ["Mg", "18h", 0.1651, 0.8349, 0.2494]], "relaxed_in": "r²SCAN", "starting_structure": "a calculated one from the Alexandria database"}, "values": {"sites": null}, "ground_state": {"method": "r²SCAN", "program": "dft", "energy_above_hull_meV_per_atom": 8, "magnetic_order": "none"}, "notes_on_the_results": {"notes": ["The gradients are for atoms at rest. Vzz is the tensor's principal value of largest size, in 10²¹ V/m², and η its asymmetry. C_Q is the size of eQVzz/h, for ²⁵Mg, which has spin 5/2 and Q = +199 mb (Stone, IAEA, INDC(NDS)-0833, 2021). A site's number counts its element's sites in the structure's order. None is given as a value, since a gradient at Mg didn't settle.", "The gradient at Mg1 didn't settle, since its Vzz of about −0.23 changes by 0.06 on a coarser mesh of k-points.", "At Mg2, Vzz = −0.67 along c and η = 0, so ²⁵Mg has C_Q = 3.23 MHz and its highest NQR line at 0.968 MHz. A coarser mesh of k-points changes it by 10%.", "At Mg3, Vzz = +0.28 at right angles to c and η = 0.66, so ²⁵Mg has C_Q = 1.36 MHz and its highest NQR line at 0.380 MHz. A coarser mesh of k-points changes it by 6%.", "Vzz at other sites: Sr +0.76, Ca +0.24. Vzz at Ca is unsure, since it changes much with the k-points.", "At another element's site that isn't called unsure, a coarser mesh of k-points may change the gradient by up to a quarter, or by 0.04 × 10²¹ V/m² where it is small."]}, "run_times": {"this_property": ["r²SCAN single point with electric field gradients (12 atoms, 700 k-points): 10 s on 16 vCPUs (AMD EPYC).", "r²SCAN single point with electric field gradients (12 atoms, 256 k-points): 14 s on 4 vCPUs (AMD EPYC).", "Together these used 3.6 vCPU-minutes."]}}